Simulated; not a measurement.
{"formula": "RbPt2F11", "space_group": "Ibam", "property": "orbital make-up of the electronic states", "method": {"name": "r²SCAN, with Löwdin's projections of the states", "program": "our DFT code", "known_error": "In our tests on 61 crystals, our DFT code and VASP agreed within 0.05 eV on a centre and 1 point on a share nine times in ten, but another choice of orbitals often changes a share by 10 to 60% of itself, and typically moves a centre by 0.1 eV, or by 0.3 for an early metal's d and 0.7 for a metal's p."}, "notes": ["Our DFT code projects the states on free atoms' orbitals, made orthogonal by Löwdin's method, and our own script averages over energy, so counts and shares are approximate.", "A shell's centre is the mean energy of the middle 80% of its filled states, over all its element's atoms, and its marks are the means around their 10% and 90% points. Its count includes its share of the bonds, so a formally empty shell has one too.", "What a shell has below the lowest energy that is counted, as in the 2s bands of N, O and F, is left out, so its count can be short.", "Energies are from the valence-band top, and states are counted down to −12 eV, or −17 for Rb 4p. A shell may have gaps between its marks, so its centre is a mean and needn't be a level. Weight in a distant band can pull a mark far out, and the centre too.", "The shares of the highest filled and the lowest empty state are means over any states that are degenerate with them. Those within 0.3 eV can differ, since a flatter band nearby can outweigh that state.", "The rest of the states lies in shells that aren't named, such as most elements' outer s, or in no orbital, as between the atoms. Most metals' empty p shells aren't projected on, so their neighbours' counts and shares take in part of that weight.", "These states are calculated without spin–orbit coupling, which would split Pt 5d and Rb 4p.", "The remaining notes are on the crystal's structure and ground state.", "The magnetic orders were compared without spin–orbit coupling, which is strong on Pt, and can change which is lowest.", "r²SCAN can choose the wrong magnetic order, or give one to a crystal that really has none."], "caution": "The crystal's structure or ground state is in some doubt; see the notes after the results.", "values": {"filled_shells": {"Rb 4p": {"electrons_per_atom": 6.0, "centre_eV": -7.6, "lower_mark_eV": -7.7, "upper_mark_eV": -6.8}, "Pt 5d": {"electrons_per_atom": 7.0, "centre_eV": -4.42, "lower_mark_eV": -7.0, "upper_mark_eV": -0.2}, "F 2p": {"electrons_per_atom": 5.5, "centre_eV": -3.14, "lower_mark_eV": -6.1, "upper_mark_eV": -1.2}}, "shares_within_0.3_eV_of_the_valence_band_top_percent": {"F 2p": 55, "Pt 5d": 43, "the rest": 2}, "shares_within_0.3_eV_of_the_conduction_band_bottom_percent": {"F 2p": 52, "Pt 5d": 46, "the rest": 2}, "shares_of_the_highest_filled_state_percent": {"F 2p": 56, "Pt 5d": 42, "the rest": 1}, "shares_of_the_lowest_empty_state_percent": {"F 2p": 52, "Pt 5d": 47, "the rest": 2}}, "structure": {"cell": {"a": 9.185, "b": 9.949, "c": 10.975}, "sites": [["Rb", "4a", 0, 0, 0.25], ["Pt", "8j", 0.1211, 0.3313, 0], ["F", "4d", 0.5, 0, 0], ["F", "8j", 0.2707, 0.6709, 0], ["F", "16k", 0.0019, 0.2567, 0.1212], ["F", "16k", 0.241, 0.4065, 0.121]], "relaxed_in": "r²SCAN", "starting_structure": "a calculated one from the Alexandria database"}, "ground_state": {"method": "r²SCAN", "program": "our DFT code", "energy_above_hull_meV_per_atom": 4, "magnetic_order": "antiferromagnetic", "kind_of_order_is_decided_in_this_method": false}, "notes_on_the_results": {"notes": ["The highest energy at which Rb 4p holds most of the states is −7.57 eV, with no empty range between that and the next filled states.", "The remaining notes are on the crystal's structure and ground state.", "The crystal's relaxation moved far from the starting structure.", "The magnetic order is undecided, since the lowest states are too close to rank with confidence.", "The gap depends on the order: in r²SCAN and on the same k-points, another state, with a net moment of 2.0 μB per formula unit, has a gap that is 0.15 eV narrower.", "Without a U, the gap in r²SCAN of a compound with moments on an open d shell can be several times too narrow."]}, "run_times": {"this_property": ["Our DFT code, r²SCAN single point with density of states (28 atoms, 5×5×5 k-mesh, 9×9×9 k-mesh for the density of states, spin-polarised): 2.6 min on 16 vCPUs (AMD EPYC)."]}}